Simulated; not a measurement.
{"formula": "Sr3LaMn4O12", "space_group": "P-42m", "property": "electric field gradients and quadrupole couplings", "method": {"name": "r²SCAN+U (U = 1.7 eV on Mn)", "program": "dft", "known_error": "In our tests on 74 crystals, none a known magnet or with a U, 83 quadrupole couplings lay typically 10% from the measured ones, but small ones can be far off, and in four salts with nearly degenerate d orbitals Fe's Mössbauer splittings were mostly 1.6 to 3 times too large."}, "notes": ["The gradients are those of the magnetic state, whose order, uneven filling of the orbitals or slight distortion can give a site a gradient or an asymmetry that the structure's symmetry forbids.", "The remaining notes are on the crystal's structure and ground state.", "r²SCAN+U can choose the wrong magnetic order, or give one to a crystal that really has none."], "caution": "Some of these results are doubtful; see the notes after them.", "structure": {"cell": {"a": 5.404, "c": 7.729}, "sites": [["Sr", "1a", 0, 0, 0], ["Sr", "1b", 0.5, 0.5, 0.5], ["Sr", "1c", 0, 0, 0.5], ["La", "1d", 0.5, 0.5, 0], ["Mn", "4m", 0, 0.5, 0.2518], ["O", "2e", 0.5, 0, 0], ["O", "2f", 0.5, 0, 0.5], ["O", "4n", 0.2306, 0.2306, 0.2464], ["O", "4n", 0.2757, 0.2757, 0.7563]], "relaxed_in": "r²SCAN+U (U = 1.7 eV on Mn)", "starting_structure": "a calculated one from the Alexandria database"}, "values": {"sites": null}, "ground_state": {"method": "r²SCAN+U", "program": "dft", "energy_above_hull_meV_per_atom": 10, "magnetic_order": "ferromagnetic", "kind_of_order_is_decided_in_this_method": false}, "notes_on_the_results": {"notes": ["The gradients are for atoms at rest. Vzz is the tensor's principal value of largest size, in 10²¹ V/m², and η its asymmetry. C_Q is the size of eQVzz/h, for ⁵⁵Mn, which has spin 5/2 and Q = +330 mb (Stone, IAEA, INDC(NDS)-0833, 2021). A site's number counts its element's sites in the structure's order. None is given as a value, since a gradient at Mn didn't settle.", "The gradient at Mn didn't settle, since its Vzz of about +0.52 changes by 0.14 on a coarser mesh of k-points.", "Vzz at other sites: Sr1 −1.29, Sr2 −1.27, Sr3 −0.24, La −5.36, O1 +11.1, O2 +12.0, O3 +11.2, O4 +10.8.", "At another element's site that isn't called unsure, a coarser mesh of k-points may change the gradient by up to a quarter, or by 0.04 × 10²¹ V/m² where it is small.", "The remaining notes are on the crystal's structure and ground state.", "The magnetic order is undecided, since the lowest states are too close to rank with confidence.", "The electrons with a U may settle in several states, and this is the lowest that a search found in this cell.", "The crystal comes out as a metal with its U, which suits insulators: a U favours moments, and an order of charges or orbitals that would open a gap can be missed."]}, "run_times": {"this_property": ["r²SCAN+U single point with electric field gradients, 2 runs (20 atoms, spin-polarised): 54 s (392 k-points) and 89 s (810 k-points) on 16 vCPUs (AMD EPYC)."]}}